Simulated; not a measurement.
{"formula": "ScMgIrZn", "space_group": "F-43m", "property": "Mössbauer parameters", "of": {"nucleus": "193Ir"}, "method": {"name": "r²SCAN", "program": "dft", "known_error": "In our tests its isomer shifts missed 7 measured ones by 0.12 mm/s on average, of a range of 2.5, but none was in an alloy."}, "notes": ["The parameters are for atoms at rest. They are calculated with harder PAW data than usual. Velocities are for the γ ray of 73 keV.", "The isomer shift is against Ir metal, from the density at the nucleus by a straight line that is fitted to the measured shifts of 7 sites. So few sites make the known error itself unsure, and five of them are complex ions, which we calculated in salts of our own choice.", "The values leave out spin–orbit coupling."], "values": {"sites": {"Ir": {"isomer_shift_mm_per_s": 1.49, "quadrupole_splitting_mm_per_s": 0}}}, "structure": {"cell": {"a": 6.407}, "sites": [["Sc", "4a", 0, 0, 0], ["Mg", "4b", 0.5, 0.5, 0.5], ["Ir", "4c", 0.25, 0.25, 0.25], ["Zn", "4d", 0.75, 0.75, 0.75]], "relaxed_in": "r²SCAN", "starting_structure": "a calculated one from the Alexandria database"}, "ground_state": {"method": "r²SCAN", "program": "dft", "energy_above_hull_meV_per_atom": 82, "magnetic_order": "none"}, "notes_on_the_results": {"notes": ["By Löwdin's projections, Ir's d orbitals hold 8.44 electrons. These counts move charge from anions to cations, so they compare only between sites with like neighbours, and to about 0.03 electron."]}, "run_times": {"this_property": ["r²SCAN single point with electric field gradients, 2 runs (4 atoms, 800 eV cutoff): 52 s (18×18×18 k-mesh) and 1.9 min (25×25×25 k-mesh) on 4 vCPUs (AMD EPYC).", "r²SCAN single point (4 atoms, 15×15×15 k-mesh): 16 s on 4 vCPUs (AMD EPYC).", "Together these used 12 vCPU-minutes."]}}